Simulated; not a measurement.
{"title": "Selective deposition: SiH(NMe₂)₃ [tris(dimethylamino)silane] on a layer of the inhibitor aniline on bare W(110)", "layer": {"each_molecule_binds_by": "aniline → C₆H₆N* + ½ H₂", "molecules_in_the_full_cell": 4, "molecules_per_nm2": 2.7, "note": "The layer is taken as given here, whether or not it would form and last at a process's temperature."}, "notation": "A star marks what is bound to the surface, and an inhibitor's group is written as its formula in square brackets.", "series": [{"series": "Selective deposition: SiH(NMe₂)₃ [tris(dimethylamino)silane] on a layer of aniline on each surface", "what_changes": "the surface"}, {"series": "Selective deposition: each precursor on a layer of aniline on bare W(110)", "what_changes": "the precursor"}, {"series": "Selective deposition: SiH(NMe₂)₃ [tris(dimethylamino)silane] on a layer of each inhibitor on bare W(110)", "what_changes": "the inhibitor"}], "method": {"slab": "The slab was cut from the bulk crystal, with 4 atomic layers. The lowest 2 are held at the bulk's places. Its pattern was then repeated in a wider cell. Learned potentials proposed the layer's packing. For this record DFT relaxed all but the 42 held atoms of the slab's 136 (W₈₄C₂₄H₂₄N₄), in a periodic cell of 12.94 by 12.94 Å at 118° (1.48 nm²) that is 27.5 Å high. Those atoms and that height are the full layer's.", "dft": "Plane-wave PAW DFT, with a cutoff of 510 eV (around which the plane waves fade out), a 2×2 mesh of k-points shifted from Γ by 0.5 and 0.5 of a step, Gaussian smearing of 0.2 eV and a dipole correction. Each gas is one molecule in a box, at the same cutoff. Structures were converged on r²SCAN+rVV10's own forces, to 0.05 eV/Å, or at worst 0.1, unless a doubt says otherwise, by our optimiser, in which a learned potential only chooses the next point. Each energy is then a single point with a search for lower electronic states, magnetic ones included. The values in optB88-vdW and rev-vdW-DF2 are such single points on r²SCAN+rVV10's structures, and not those methods' own minima or saddles.", "search": "The structures were proposed by the potential PET-MAD (PET-MAD-S 1.6, learned from r²SCAN without spin), with D3(BJ) added. For binding, the whole precursor was dropped on the layer from up to 32 starts, and the lowest were briefly annealed with the layer. A reaction's own start counts as bound too, unless the potential's way in to it has a hump that would hinder it. A lower start behind such a hump is noted, or listed as a reaction if it binds by over 1.8 eV. Each search's energies count from the lowest, in DFT, of a few forms of the layer alone, among them any lower one that it had itself made. These reactions were searched, unless a note says otherwise: the sort that is fastest on the clean face and up to two others, at the roomiest places that the layer leaves, and the likeliest of a few sorts of attack on the inhibitor. For each, the precursor was lowered into the layer from up to 32 starts, held with its bonds half made, and annealed. The lowest structures were climbed to saddles, or scanned along those bonds. Where the top was low, the precursor was also drawn back out by stages, to look for a higher point on its way in. DFT then converged the best path's top and its products, but didn't follow the path between them. A saddle has a negative curvature in DFT along the reacting bonds, and may have soft unstable motions besides. Where none was reached, the top is a structure that springs held, without the springs' energy, which can lie above or below the true saddle. Where the way in has a top too, the values are for the one whose free energy at 500 K is estimated to be higher, and each rate takes whichever is higher by its own method and temperature. A second learned potential also annealed some of the best structures, and its structure is used where DFT found that clearly lower. A lower pose or path, or another reaction altogether, may exist.", "states": "All of these are r²SCAN+rVV10's, unless a key names another method. An atom's number is its place in the cell, and a bonded neighbour is any atom within about 1.3 times the sum of the covalent radii, which at a saddle can be a mere contact. Energies count from the surface before the step, with any arriving gas far away. Atoms' moments are Hirshfeld's. The dipole is the whole cell's, and is positive where its positive end is on top. The room above a site is the mean distance to the inhibitors' nearest heavy atom from points 1.5, 3 and 4.5 Å above it, each counted up to 6 Å. Positions are those of the precursor and the atoms that hold it, with the vacuum along +z.", "rates": "Rates are by transition-state theory, from each named method's energies on r²SCAN+rVV10's structures, with a value for each temperature. The spread is the range of the methods' logarithms. rev-vdW-DF2 and optB88-vdW are close kin, so their agreement shows little. Gases are ideal, with their translation, rigid rotation, symmetry number and spin. Estimated vibrations come from a rule of ours, which turns a gas's rigid motions into soft vibrations and is fitted to calculated ones, so their prefactors are only typical ones. On 919 calculated states, most of them outside that fit, it misses the free energy's thermal part by 12% on average (about 13-fold in a rate at 280 °C), and by far more with bulky ligands, so it's shifted to match a like calculated state where there is one. For a bulky precursor that is bonded or reacting on an insulator's layer, that shift instead comes from fits of ours to how tightly its structure is held, made on about 4,000 calculated states. With each face left out in turn, they miss those states' thermal part by 5% on average (about threefold in a rate at 250 °C). They're less sure in the most crowded states, and at a top that is no saddle. On a conductor's layer the same fits are used, and are less sure, since they were made on insulators. They're corrected there by half of their mean miss on the clean face, for that precursor or else for others. Every site is taken to cover 0.2 nm², to match the calculated one, to ignore its neighbours and to trap each molecule that strikes it while it's empty. Desorption follows from that by detailed balance. “At once” marks a constant over kT/h, about 10¹³ s⁻¹, where this theory fails and no spread is given. A reaction's rate is how fast an unreacted site is converted for good, if that were its only reaction. A product can fall back until its by-product leaves, or until a further step uses it up, which is assumed to take a second. Only the time that a site spends unreacted is counted, so a rate can exceed that step's. An H atom that splits off an arriving molecule on a metal is assumed not to return. The rate includes the wait for a molecule, so it can't exceed the collisions, and methods that all reach that limit may still differ on the barrier. Tunnelling, other conformers and a weakly bound molecule's free gliding are left out, so the spread isn't the whole error. These are single steps on an ideal face, and not rates of growth."}, "known_errors": ["This method's transition states missed our check against measurements: r²SCAN+rVV10 put 18 of 19, mostly of small molecules on silicon and metals, lower against the gas than experiments do, and was off by 0.38 eV on average (76% of their mean size, or 3.7 decades in a rate at 250 °C), and rev-vdW-DF2 by 0.30 eV (59%). A second check judged r²SCAN+rVV10's mean errors by pass marks that we fixed beforehand. Its measurements are mostly of small molecules, and its desorptions mostly of weakly bound ones, near 200 K. The 55 free-energy barriers to desorption from metals were 22% off, mostly too high, which passes, but is no better than guessing one value for all (rev-vdW-DF2 was 30% off, mostly too low, and misses). Without Au and Ag r²SCAN+rVV10's error is 32%, which would miss. The 31 on bare oxides and graphite were 18% off, which passes (rev-vdW-DF2 was 29% off, and misses). The 20 prefactors of desorption were 1.5 decades off, mostly too high, which only just passes, but is no better than guessing one value for all. The 16 free-energy barriers to a first reaction on metals were 26% off, mostly too low, which misses (rev-vdW-DF2 was 26% off, mostly too low, and misses). The 14 free-energy barriers to a layer's decomposition on metals were 51% off, mostly too high, which misses, and is no better than guessing one value for all (rev-vdW-DF2 was 50% off, and misses). The worst was four times too high, in a perfect layer that left its fragments no free site, and 3 more layers gave no value. The 10 chances that a precursor reacts at a collision were 4.2 decades off, too high in 8, which misses, and is no better than guessing one value for all (rev-vdW-DF2 was 4.0 decades off, too high in 8, and misses). About half of those references are our estimates from the dose that saturates a face, whereas the calculation is for its best site. The 12 chances that H₂ or CH₄ reacts at a collision with a metal were 1.6 decades off, too high in 12, which passes (rev-vdW-DF2 was 1.0 decades off, too high in 10, and passes). The 43 full layers' densities were 27% off, which misses. On metals the outcome was right for 42 of 43 molecules that react on heating, and 18 of 27 that leave whole, which misses. Another 5 of its slowest cases hadn't ended. No rate was checked for a precursor of Mo, Ru or Hf, on a native oxide, or for any precursor on a layer.", "The layer is one packing in a small periodic cell, on an ideal slab, and a missing molecule repeats in every cell. A real layer has a range of gaps, and boundaries and dirt, and can spread aside to make room. A co-reactant can also change it, as by hydrolysing a silane's remaining ligands. So these numbers don't say whether a real film grows. No barrier in a layer has been checked against a measurement.", "Forty cases on layers were searched again, from another seed and with twice the effort. In r²SCAN+rVV10, 76 bound states moved by 0.06 eV on average (5% of the binding), and three were lower by 0.2 to 0.9 eV. 126 reactions' tops moved by 0.15 eV (13% of their mean distance from the gas's level): 12 were lower by 0.2 to 1.3 eV, and 14 higher by 0.2 to 1.0. So the fastest rate at 250 °C moved over a hundredfold on 17 of 75 faces. Both searches share their potentials and their rules for sites, and can miss the same path.", "Outside the rates, energies are electronic ones, extrapolated to no smearing, with no zero-point, thermal or entropy terms and no spin–orbit coupling. They hold for this slab and coverage, and the slab's size wasn't varied for this case.", "These are calculated steps on ideal slabs, and no forecast of whether or where a film grows, even where the methods agree. A rule that we built on such steps called 22 of 50 published cases of selective deposition rightly (44%), where always saying “no selectivity” gets 25."], "on_the_full_layer": {"the_layer_alone": {"room_above_the_roomiest_site_Å": 2.6, "work_function_eV": 3.13, "dipole_e_Å": 1.58}, "binding": {"value": {"quantity": "adsorption energy of the whole precursor, which is negative where it binds", "eV": {"r²SCAN+rVV10": -0.84, "optB88-vdW": -0.99, "rev-vdW-DF2": -0.73}, "agreement": "The slab's 3 methods with dispersion agree on the sign, and span 0.26 eV, or 31% of r²SCAN+rVV10's value."}, "held_by": "no bond or hydrogen bond, going by distances", "shortest_distances_Å": {"its Si to an inhibitor's H": 2.94}, "height_of_its_Si_above_the_undisturbed_layer's_highest_heavy_atom_Å": 0.6, "bader_charge_of_the_bound_molecule_e": 0.0}, "reactions": [{"sort": "scission of its Si–H bond", "equation": "SiH(NMe₂)₃ → Si(NMe₂)₃* + H*", "outcome": "DFT converged a saddle, which in the learned potential leads from the whole precursor to the products. On the way in between the inhibitors, the potential found no hump that lay above both its own top of the reaction and a level 1.1 eV under the gas.", "values": [{"quantity": "energy of the saddle, from the layer and the gas apart", "eV": {"r²SCAN+rVV10": 0.85, "optB88-vdW": 0.81, "rev-vdW-DF2": 0.96}, "agreement": "The slab's 3 methods with dispersion agree on the sign, and span 0.15 eV, or 18% of r²SCAN+rVV10's value."}, {"quantity": "barrier, from the bound precursor to the saddle", "eV": {"r²SCAN+rVV10": 1.69, "optB88-vdW": 1.81, "rev-vdW-DF2": 1.69}, "agreement": "The slab's 3 methods with dispersion span 0.12 eV, or 7% of r²SCAN+rVV10's value."}, {"quantity": "reaction energy with all the products on the surface, from the layer and the gas apart", "eV": {"r²SCAN+rVV10": -1.09, "optB88-vdW": -0.94, "rev-vdW-DF2": -0.79}, "agreement": "The slab's 3 methods with dispersion agree on the sign, and span 0.30 eV, or 28% of r²SCAN+rVV10's value."}], "states": [{"state": "the reaction's top", "energy_eV": 0.85, "lengths_Å": {"Si137–H138": 2.34, "H138–W73": 2.04}, "height_of_its_Si_above_the_undisturbed_layer's_highest_heavy_atom_Å": -0.6, "bonded_neighbours_Å": {"W73": "H138 2.04, N111 2.40, 10 W at 2.68 to 3.22", "Si137": "N140 1.72, N158 1.74, N149 1.75", "H138": "W73 2.04"}, "bader_charges_e": {"W73": 0.38, "Si137": 2.45, "H138": -0.35}, "moments_muB": {"cell": 0.61, "W73": 0.07, "Si137": 0.23, "H138": 0.0}, "work_function_eV": 2.83, "dipole_e_Å": 1.81}, {"state": "the products on the surface", "energy_eV": -1.09, "lengths_Å": {"Si137–H138": 5.37, "H138–W73": 2.0}, "height_of_its_Si_above_the_undisturbed_layer's_highest_heavy_atom_Å": -0.4, "bonded_neighbours_Å": {"W73": "H138 2.00, N111 2.39, 10 W at 2.70 to 3.19", "Si137": "N149 1.71, N158 1.72, N140 1.74, C126 1.93", "H138": "W77 1.89, W73 2.00, W76 2.15"}, "bader_charges_e": {"W73": 0.39, "Si137": 3.12, "H138": -0.49}, "work_function_eV": 2.81, "dipole_e_Å": 1.84}], "positions_Å": {"the reaction's top": "W73 7.55 3.24 12.80; Si137 8.06 3.66 16.86; H138 8.50 3.61 14.57; C139 10.30 2.05 16.65; N140 9.11 2.40 17.36; C141 9.06 1.83 18.69; H142 11.21 2.41 17.15; H143 10.27 2.48 15.64; H144 10.40 0.96 16.55; H145 8.20 2.23 19.24; H146 9.97 2.08 19.27; H147 8.97 0.74 18.66; C148 6.13 1.72 17.56; N149 6.47 3.12 17.37; C150 5.47 3.99 17.97; H151 6.88 1.07 17.12; H152 5.16 1.49 17.09; H153 6.04 1.48 18.63; H154 5.58 5.02 17.64; H155 5.53 3.97 19.07; H156 4.46 3.66 17.69; C157 9.68 5.08 18.62; N158 8.50 5.09 17.77; C159 7.77 6.33 17.90; H160 9.40 5.00 19.68; H161 10.25 6.00 18.49; H162 10.33 4.24 18.38; H163 8.43 7.19 17.71; H164 6.95 6.39 17.19; H165 7.37 6.45 18.91"}}, {"sort": "scission of its Si–NMe₂ bond", "equation": "SiH(NMe₂)₃ → SiH(NMe₂)₂* + NMe₂*", "outcome": "Its products didn't keep their bonds as DFT relaxed them."}, {"sort": "an attack at the inhibitor's own N–H", "equation": "[C₆H₅N]H* + SiH(NMe₂)₃ → [C₆H₅N]SiH(NMe₂)₂* + HNMe₂", "outcome": "DFT converged a saddle, which in the learned potential leads from the whole precursor to the products. On the way in between the inhibitors, the potential found no hump that lay above both its own top of the reaction and a level 1.1 eV under the gas.", "values": [{"quantity": "energy of the saddle, from the layer and the gas apart", "eV": {"r²SCAN+rVV10": 1.17, "optB88-vdW": 1.03, "rev-vdW-DF2": 1.25}, "agreement": "The slab's 3 methods with dispersion agree on the sign, and span 0.22 eV, or 19% of r²SCAN+rVV10's value."}, {"quantity": "barrier, from the bound precursor to the saddle", "eV": {"r²SCAN+rVV10": 2.01, "optB88-vdW": 2.03, "rev-vdW-DF2": 1.98}, "agreement": "The slab's 3 methods with dispersion span 0.05 eV, or 2% of r²SCAN+rVV10's value."}, {"quantity": "reaction energy with all the products on the surface, from the layer and the gas apart", "eV": {"r²SCAN+rVV10": -0.2, "optB88-vdW": -0.35, "rev-vdW-DF2": -0.07}, "agreement": "The slab's 3 methods with dispersion agree on the sign, and span 0.28 eV, or 140% of r²SCAN+rVV10's value."}, {"quantity": "reaction energy with its last product in the gas, from the layer and the gas apart", "eV": {"r²SCAN+rVV10": 0.11, "optB88-vdW": 0.14, "rev-vdW-DF2": 0.26}, "agreement": "The slab's 3 methods with dispersion agree on the sign, and span 0.15 eV, or 136% of r²SCAN+rVV10's value."}], "states": [{"state": "the reaction's top", "energy_eV": 1.17, "lengths_Å": {"H118–N140": 1.03, "Si137–N111": 2.42, "N111–H118": 1.94, "Si137–N140": 1.97}, "height_of_its_Si_above_the_undisturbed_layer's_highest_heavy_atom_Å": -0.3, "bonded_neighbours_Å": {"N111": "C112 1.41, W68 1.99", "H118": "N140 1.03", "Si137": "H138 1.48, N158 1.73, N149 1.74, N140 1.97", "N140": "H118 1.03, C141 1.48, C139 1.49, Si137 1.97"}, "bader_charges_e": {"N111": -1.29, "H118": 0.45, "Si137": 2.99, "N140": -1.3}, "work_function_eV": 2.52, "dipole_e_Å": 2.07}, {"state": "the products on the surface", "energy_eV": -0.2, "lengths_Å": {"H118–N140": 1.01, "Si137–N111": 1.77, "N111–H118": 6.98, "Si137–N140": 7.62}, "height_of_its_Si_above_the_undisturbed_layer's_highest_heavy_atom_Å": -0.7, "bonded_neighbours_Å": {"N111": "C112 1.44, Si137 1.77, W68 2.08", "H118": "N140 1.01", "Si137": "H138 1.49, N149 1.72, N158 1.72, N111 1.77", "N140": "H118 1.01, C139 1.45, C141 1.45"}, "bader_charges_e": {"N111": -1.6, "H118": 0.34, "Si137": 3.11, "N140": -1.04}, "work_function_eV": 3.33, "dipole_e_Å": 1.41}, {"state": "the surface without what leaves", "energy_eV": 0.11, "lengths_Å": {"Si137–N111": 1.76}, "height_of_its_Si_above_the_undisturbed_layer's_highest_heavy_atom_Å": -0.8, "bonded_neighbours_Å": {"N111": "C112 1.44, Si137 1.76, W68 2.07", "Si137": "H138 1.49, N158 1.72, N149 1.73, N111 1.76"}, "bader_charges_e": {"N111": -1.61, "Si137": 3.1}, "work_function_eV": 3.14, "dipole_e_Å": 1.56}]}], "rates": {"celsius": [150, 250, 350], "gas_pressure_Pa": 10, "log10_collisions_with_a_site_per_second": [4.3, 4.3, 4.2], "the_whole_molecule": {"vibrations": "estimated", "entropy_of_adsorption_J_per_mol_K_at_250_C_and_1_bar": -197, "desorption": {"log10_prefactor_per_second_at_250_C": 18.3, "arrhenius_activation_energy_eV_at_250_C": {"r²SCAN+rVV10": 0.73, "rev-vdW-DF2": 0.62, "optB88-vdW": 0.88}, "log10_rate_constant_per_second": {"r²SCAN+rVV10": [9.6, 11.3, 12.4], "rev-vdW-DF2": [11.0, 12.4, "at once"], "optB88-vdW": [7.8, 9.9, 11.2], "spread": [3.2, 2.5, null]}}, "log10_share_of_sites_taken_if_it_did_not_react": {"r²SCAN+rVV10": [-5.3, -7.0, -8.2], "rev-vdW-DF2": [-6.7, -8.1, -9.1], "optB88-vdW": [-3.5, -5.6, -7.0], "spread": [3.2, 2.5, 2.1]}}, "reactions": [{"equation": "SiH(NMe₂)₃ → Si(NMe₂)₃* + H*", "vibrations": "estimated", "over_its_transition_state_from_the_bound_molecule": {"log10_prefactor_per_second_at_250_C": 11.0, "arrhenius_activation_energy_eV_at_250_C": {"r²SCAN+rVV10": 1.65, "rev-vdW-DF2": 1.65, "optB88-vdW": 1.77}, "log10_rate_constant_per_second": {"r²SCAN+rVV10": [-8.6, -4.9, -2.3], "rev-vdW-DF2": [-8.7, -4.9, -2.4], "optB88-vdW": [-10.0, -6.0, -3.3], "spread": [1.4, 1.1, 1.0]}}, "log10_reverse_rate_constant_per_second": {"r²SCAN+rVV10": [-10.6, -6.2, -3.2], "rev-vdW-DF2": [-8.4, -4.5, -1.8], "optB88-vdW": [-8.3, -4.4, -1.7], "spread": [2.3, 1.8, 1.5]}, "log10_chance_that_a_colliding_molecule_reacts_before_it_leaves": {"r²SCAN+rVV10": [-18.2, -16.2, -14.7], "rev-vdW-DF2": [-19.7, -17.3, -15.7], "optB88-vdW": [-17.9, -15.9, -14.5], "spread": [1.8, 1.4, 1.2]}, "log10_rate_per_site_per_second_if_it_were_the_only_reaction": {"r²SCAN+rVV10": [-13.9, -11.9, -10.5], "rev-vdW-DF2": [-15.4, -13.1, -11.5], "optB88-vdW": [-13.6, -11.6, -10.3], "spread": [1.8, 1.5, 1.2]}}, {"equation": "[C₆H₅N]H* + SiH(NMe₂)₃ → [C₆H₅N]SiH(NMe₂)₂* + HNMe₂, where the inhibitor's group is in square brackets", "vibrations": "estimated", "over_its_transition_state_from_the_bound_molecule": {"log10_prefactor_per_second_at_250_C": 10.2, "log10_rate_constant_per_second": {"r²SCAN+rVV10": [-13.5, -9.0, -5.9], "rev-vdW-DF2": [-13.2, -8.7, -5.7], "optB88-vdW": [-13.7, -9.1, -6.0], "spread": [0.5, 0.4, 0.3]}}, "log10_rate_per_site_per_second_if_it_were_the_only_reaction": {"r²SCAN+rVV10": [-18.8, -16.0, -14.1], "rev-vdW-DF2": [-19.8, -16.8, -14.8], "optB88-vdW": [-17.2, -14.7, -13.0], "spread": [2.6, 2.1, 1.8]}}]}}, "on_the_layer_with_one_molecule_missing": {"the_layer_alone": {"room_above_the_roomiest_site_Å": 4.0, "work_function_eV": 3.25, "dipole_e_Å": 1.47}, "binding": {"value": {"quantity": "adsorption energy of the whole precursor, which is negative where it binds", "eV": {"r²SCAN+rVV10": -1.11, "optB88-vdW": -1.18, "rev-vdW-DF2": -0.93}, "agreement": "The slab's 3 methods with dispersion agree on the sign, and span 0.25 eV, or 23% of r²SCAN+rVV10's value."}, "held_by": "hydrogen bonding of its N to an inhibitor's H", "shortest_distances_Å": {"its N to an inhibitor's H": 2.29}, "height_of_its_Si_above_the_undisturbed_layer's_highest_heavy_atom_Å": 1.5, "bader_charge_of_the_bound_molecule_e": -0.05}, "reactions": [{"sort": "scission of its Si–H bond", "equation": "SiH(NMe₂)₃ → Si(NMe₂)₃* + H*", "outcome": "DFT converged a saddle, which in the learned potential leads from the whole precursor to the products. On the way in between the inhibitors, the potential found no hump that lay above both its own top of the reaction and a level 1.1 eV under the gas.", "values": [{"quantity": "energy of the saddle, from the layer and the gas apart", "eV": {"r²SCAN+rVV10": -0.64, "optB88-vdW": -0.49, "rev-vdW-DF2": -0.36}, "agreement": "The slab's 3 methods with dispersion agree on the sign, and span 0.28 eV, or 44% of r²SCAN+rVV10's value."}, {"quantity": "barrier, from the bound precursor to the saddle", "eV": {"r²SCAN+rVV10": 0.47, "optB88-vdW": 0.69, "rev-vdW-DF2": 0.57}, "agreement": "The slab's 3 methods with dispersion span 0.22 eV, or 47% of r²SCAN+rVV10's value."}, {"quantity": "reaction energy with all the products on the surface, from the layer and the gas apart", "eV": {"r²SCAN+rVV10": -1.05, "optB88-vdW": -0.87, "rev-vdW-DF2": -0.77}, "agreement": "The slab's 3 methods with dispersion agree on the sign, and span 0.28 eV, or 27% of r²SCAN+rVV10's value."}], "states": [{"state": "the reaction's top", "energy_eV": -0.64, "lengths_Å": {"Si124–H125": 1.69, "Si124–W77": 3.07, "H125–W77": 1.88}, "height_of_its_Si_above_the_undisturbed_layer's_highest_heavy_atom_Å": 0.8, "bonded_neighbours_Å": {"W77": "H125 1.88, 10 W at 2.66 to 3.25, Si124 3.07", "Si124": "H125 1.69, N145 1.74, N127 1.75, N136 1.79, W77 3.07", "H125": "Si124 1.69, W77 1.88"}, "bader_charges_e": {"W77": 0.06, "Si124": 2.77, "H125": -0.66}, "work_function_eV": 2.93, "dipole_e_Å": 1.74}, {"state": "the products on the surface", "energy_eV": -1.05, "lengths_Å": {"Si124–H125": 2.54, "Si124–W77": 2.76, "H125–W77": 1.91}, "height_of_its_Si_above_the_undisturbed_layer's_highest_heavy_atom_Å": 0.5, "bonded_neighbours_Å": {"W77": "H125 1.91, 10 W at 2.70 to 3.27, Si124 2.76", "Si124": "N127 1.78, N145 1.78, N136 1.85, W77 2.76", "H125": "W82 1.90, W77 1.91, W81 2.01"}, "bader_charges_e": {"W77": 0.18, "Si124": 2.04, "H125": -0.47}, "work_function_eV": 3.23, "dipole_e_Å": 1.49}], "positions_Å": {"the reaction's top": "W77 10.03 4.34 12.81; Si124 10.29 4.53 15.86; H125 10.79 5.11 14.35; C126 9.89 7.29 15.98; N127 9.56 5.98 16.50; C128 9.04 6.10 17.86; H129 9.01 7.93 15.89; H130 10.38 7.23 15.00; H131 10.59 7.82 16.65; H132 9.05 5.14 18.37; H133 8.01 6.49 17.85; H134 9.65 6.79 18.45; C135 12.79 5.62 16.05; N136 11.97 4.51 16.49; C137 12.06 4.50 17.95; H138 12.92 5.67 14.96; H139 13.78 5.53 16.51; H140 12.40 6.60 16.37; H141 11.38 3.78 18.40; H142 11.82 5.49 18.38; H143 13.08 4.24 18.26; C144 8.17 3.17 17.14; N145 9.57 3.23 16.77; C146 10.27 2.03 17.17; H147 7.66 4.10 16.90; H148 8.08 3.02 18.23; H149 7.65 2.34 16.66; H150 10.09 1.84 18.24; H151 9.95 1.14 16.62; H152 11.35 2.14 17.04"}}], "not_searched": ["No further reaction was searched, since in the learned potential the precursor reacts freely with the face itself."], "rates": {"celsius": [150, 250, 350], "gas_pressure_Pa": 10, "log10_collisions_with_a_site_per_second": [4.3, 4.3, 4.2], "the_whole_molecule": {"vibrations": "estimated", "entropy_of_adsorption_J_per_mol_K_at_250_C_and_1_bar": -197, "desorption": {"log10_prefactor_per_second_at_250_C": 18.3, "arrhenius_activation_energy_eV_at_250_C": {"r²SCAN+rVV10": 1.0, "rev-vdW-DF2": 0.82, "optB88-vdW": 1.07}, "log10_rate_constant_per_second": {"r²SCAN+rVV10": [6.5, 8.7, 10.3], "rev-vdW-DF2": [8.5, 10.4, 11.7], "optB88-vdW": [5.6, 8.1, 9.7], "spread": [2.9, 2.3, 2.0]}}, "log10_share_of_sites_taken_if_it_did_not_react": {"r²SCAN+rVV10": [-2.1, -4.5, -6.0], "rev-vdW-DF2": [-4.2, -6.2, -7.5], "optB88-vdW": [-1.3, -3.8, -5.5], "spread": [2.9, 2.4, 2.0]}}, "reactions": [{"equation": "SiH(NMe₂)₃ → Si(NMe₂)₃* + H*", "note": "By r²SCAN+rVV10 at 150 °C its H could return within a second, so its rate holds only if that H is carried off.", "vibrations": "estimated", "over_its_transition_state_from_the_bound_molecule": {"log10_prefactor_per_second_at_250_C": 10.4, "arrhenius_activation_energy_eV_at_250_C": {"r²SCAN+rVV10": 0.43, "rev-vdW-DF2": 0.53, "optB88-vdW": 0.66}, "log10_rate_constant_per_second": {"r²SCAN+rVV10": [5.3, 6.2, 6.9], "rev-vdW-DF2": [4.0, 5.2, 6.1], "optB88-vdW": [2.6, 4.1, 5.1], "spread": [2.7, 2.1, 1.8]}}, "log10_reverse_rate_constant_per_second": {"r²SCAN+rVV10": [8.6, 9.5, 10.0], "rev-vdW-DF2": [8.6, 9.4, 10.0], "optB88-vdW": [8.8, 9.6, 10.2], "spread": [0.2, 0.2, 0.2]}, "log10_chance_that_a_colliding_molecule_reacts_before_it_leaves": {"r²SCAN+rVV10": [-1.2, -2.5, -3.4], "rev-vdW-DF2": [-4.5, -5.2, -5.6], "optB88-vdW": [-3.0, -4.0, -4.6], "spread": [3.3, 2.7, 2.2]}, "log10_rate_per_site_per_second": {"r²SCAN+rVV10": [3.1, 1.7, 0.9], "rev-vdW-DF2": [-0.2, -0.9, -1.4], "optB88-vdW": [1.3, 0.3, -0.4], "spread": [3.3, 2.6, 2.3]}}]}}, "run_times": ["annealing of the layer with the learned potential PET-MAD and D3(BJ), 2 runs (123 to 136 atoms): 211 to 296 s each on 16 vCPUs (AMD EPYC, Intel Xeon).", "search for the precursor's poses on the layer with the learned potential PET-MAD and D3(BJ), 2 runs (152 to 165 atoms): 786 to 846 s each on 16 vCPUs (AMD EPYC).", "search for the precursor's reaction in the layer with the learned potential PET-MAD and D3(BJ), 4 runs (152 to 165 atoms): 2,303 to 3,504 s each on 16 vCPUs (AMD EPYC, Intel Xeon).", "r²SCAN+rVV10 relaxation of a molecule in the DFT code, with the learned potential PET-MAD choosing the steps, 2 runs (10 to 29 atoms): 28 to 29 s each on 8 vCPUs (AMD EPYC).", "r²SCAN+rVV10 single point of a molecule in the DFT code, with a search for lower electronic states, 2 runs (10 to 29 atoms): 24 to 38 s each on 8 vCPUs (AMD EPYC).", "r²SCAN+rVV10 relaxation, with the learned potential PET-MAD choosing the steps, 12 runs (123 to 165 atoms): 40 to 1,631 s each on 16 vCPUs (AMD EPYC, Intel Xeon).", "anneals by molecular dynamics, and relaxations with a learned potential, and not DFT, 7 runs (152 to 165 atoms): 51 to 150 s each on one shared H100.", "r²SCAN+rVV10 single point, with a search for lower electronic states, 11 runs (123 to 165 atoms): 814 to 2,292 s each on 16 vCPUs (AMD EPYC, Intel Xeon).", "r²SCAN+rVV10 search for a saddle in the DFT code, with the learned potential PET-MAD choosing the steps, 5 runs (152 to 165 atoms): 372 to 1,339 s each on 16 vCPUs (AMD EPYC, Intel Xeon).", "rev-vdW-DF2 single point, with a search for lower electronic states, 10 runs (123 to 165 atoms): 391 to 1,967 s each on 16 vCPUs (AMD EPYC, Intel Xeon).", "optB88-vdW single point, with a search for lower electronic states, 10 runs (123 to 165 atoms): 395 to 1,975 s each on 16 vCPUs (AMD EPYC, Intel Xeon).", "rev-vdW-DF2 single point of a molecule in the DFT code, with a search for lower electronic states, 2 runs (10 to 29 atoms): 25 to 69 s each on 8 vCPUs (Intel Xeon).", "optB88-vdW single point of a molecule in the DFT code, with a search for lower electronic states, 2 runs (10 to 29 atoms): 25 to 75 s each on 8 vCPUs (Intel Xeon).", "rev-vdW-DF2 single point, with a search for lower electronic states (165 atoms): 377 s on 32 vCPUs (Intel Xeon).", "optB88-vdW single point, with a search for lower electronic states (165 atoms): 292 s on 32 vCPUs (AMD EPYC)."]}